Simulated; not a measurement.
{"formula": "Cu3P2S8", "space_group": "P-3m1", "property": "orbital make-up of the electronic states", "method": {"name": "r²SCAN+rVV10, with Löwdin's projections of the states", "program": "our DFT code", "known_error": "In our tests on 61 crystals, our DFT code and VASP agreed within 0.05 eV on a centre and 1 point on a share nine times in ten, but another choice of orbitals often changes a share by 10 to 60% of itself, and typically moves a centre by 0.1 eV, or by 0.3 for an early metal's d and 0.7 for a metal's p."}, "notes": ["Our DFT code projects the states on free atoms' orbitals, made orthogonal by Löwdin's method, and our own script averages over energy, so counts and shares are approximate.", "A shell's centre is the mean energy of the middle 80% of its filled states, over all its element's atoms, and its marks are the means around their 10% and 90% points. Its count includes its share of the bonds, so a formally empty shell has one too.", "Energies are from the Fermi level, and states are counted down to −12 eV, or −17 for P 3p and S 3p. A shell may have gaps between its marks, so its centre is a mean and needn't be a level. Weight in a distant band can pull a mark far out, and the centre too.", "Densities of states are of both spins, and are converged to about 5%, except beside narrow peaks and in dips. Those at the Fermi level are averaged over about 0.1 eV, so beside a steep edge they take in its tail.", "The rest of the states lies in shells that aren't named, such as most elements' outer s, or in no orbital, as between the atoms. Most metals' empty p shells aren't projected on, so their neighbours' counts and shares take in part of that weight.", "The remaining notes are on the crystal's structure and ground state.", "r²SCAN+rVV10 can give a metal moments that are too large, or that the real one lacks, and can choose the wrong order."], "caution": "The crystal's structure or ground state is in some doubt; see the notes after the results.", "structure": {"cell": {"a": 7.296, "c": 5.901}, "sites": [["Cu", "3e", 0.5, 0, 0], ["P", "2d", "1/3", "2/3", 0.367], ["S", "2d", "1/3", "2/3", 0.7001], ["S", "6i", 0.1855, 0.8145, 0.2136]], "relaxed_in": "r²SCAN+rVV10", "starting_structure": "a calculated one from the Open Quantum Materials Database"}, "values": {"filled_shells": {"Cu 3d": {"electrons_per_atom": 9.5, "centre_eV": -3.01, "lower_mark_eV": -4.6, "upper_mark_eV": -1.6}, "P 3p": {"electrons_per_atom": 2.8, "centre_eV": null, "lower_mark_eV": null, "upper_mark_eV": -4.3}, "S 3p": {"electrons_per_atom": 4.5, "centre_eV": -3.61, "lower_mark_eV": -6.8, "upper_mark_eV": -1.1}}, "states_at_the_fermi_level_per_eV_per_atom": 0.039, "mean_states_per_eV_per_atom_in_ranges_from_the_fermi_level": {"−1.5 to 0 eV": 0.43, "−0.3 to 0 eV": 0.15, "0 to 0.3 eV": 0.13, "0 to 1.5 eV": 0.16}, "shares_at_the_fermi_level_percent": {"S 3p": 59, "Cu 3d": 35, "P 3p": 1, "the rest": 5}, "states_at_the_fermi_level_per_eV_per_atom_of_its_element": {"Cu 3d": 0.058, "P 3p": 0.004, "S 3p": 0.037}}, "ground_state": {"method": "r²SCAN+rVV10", "program": "our DFT code", "energy_above_hull_meV_per_atom": 64, "magnetic_order": "ferromagnetic", "kind_of_order_is_decided_in_this_method": false}, "notes_on_the_results": {"notes": ["Part of P 3p lies far down, among the s bands, which pull its lower mark down to −14.1 eV, and can pull its centre too, which comes out at −8.73 eV, so neither is given as a value.", "Within 1.5 eV of the Fermi level the density of states, per eV and atom and averaged over about 0.1 eV, is highest (0.81) at −1.30 eV. Unaveraged, it is under 0.002, as in a gap or a very light band, from about +0.98 to +1.37 eV.", "The remaining notes are on the crystal's structure and ground state.", "The crystal's relaxation moved far from the starting structure.", "The crystal's strongest bonds, judged by their lengths, formed layers before its relaxation, and now form a three-dimensional network.", "The magnetic order is undecided, since the lowest states are too close to rank with confidence.", "The gap depends on the order: in r²SCAN+rVV10 and on the same k-points, another state, with opposed spins and no net moment, has a gap of 0.27 eV.", "The ground state's bands, in r²SCAN+rVV10, touch or overlap only slightly, and that functional can close a real gap."]}, "run_times": {"this_property": ["Our DFT code, r²SCAN+rVV10 single point with density of states (13 atoms, 6×6×6 k-mesh, 11×11×11 k-mesh for the density of states, spin-polarised): 55 s on 16 vCPUs (AMD EPYC)."]}}